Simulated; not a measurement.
{"formula": "Zr4Rh12P", "space_group": "Im-3m", "property": "electric field gradients and quadrupole couplings", "method": {"name": "r²SCAN", "program": "dft", "known_error": "In our tests on 74 crystals, 83 quadrupole couplings of various elements lay typically 10% from the measured ones, and within 25% four times in five, though small ones can be far off."}, "notes": ["The gradients are for atoms at rest. Vzz is the tensor's principal value of largest size. A coupling is the size of eQVzz/h, for the isotope's tabulated quadrupole moment Q (Stone, IAEA, INDC(NDS)-0833, 2021). A site's number counts its element's sites in the structure's order."], "caution": "Some of these results are doubtful; see the notes after them.", "values": {"sites": {"Zr": {"Vzz_1e21_V_per_m2": 0.83, "asymmetry": 0.0, "Vzz_axis": "along ⟨111⟩", "isotope": "91Zr", "quadrupole_coupling_size_MHz": 3.53, "highest_NQR_line_MHz": 1.06}, "Rh1": {"Vzz_1e21_V_per_m2": -5.63, "asymmetry": 0.0}, "Rh2": {"Vzz_1e21_V_per_m2": null}, "P": {"Vzz_1e21_V_per_m2": 0.0}}}, "structure": {"cell": {"a": 8.028}, "sites": [["Zr", "8c", 0.25, 0.25, 0.25], ["Rh", "12d", 0.25, 0, 0.5], ["Rh", "12e", 0.2725, 0, 0], ["P", "2a", 0, 0, 0]], "relaxed_in": "r²SCAN", "starting_structure": "a guess, made by putting other elements into another crystal's structure, and relaxing or resizing it with learned potentials"}, "ground_state": {"method": "r²SCAN", "program": "dft", "energy_above_hull_meV_per_atom": 0, "magnetic_order": "none"}, "notes_on_the_results": {"notes": ["In 10²¹ V/m², Vzz comes out as +0.21 (asymmetry 0.00) at Rh2. That isn't given as a value, since it changes much with the k-points.", "Among the atoms of Zr, Vzz lies along 4 different directions.", "At Rh1, a coarser mesh of k-points may change the gradient by up to a quarter, or by 0.04 × 10²¹ V/m² where it is small."]}, "run_times": {"this_property": ["r²SCAN single point with electric field gradients, 2 runs (17 atoms): 20 s (7×7×7 k-mesh) and 37 s (9×9×9 k-mesh) on 4 vCPUs (Intel Xeon)."]}}